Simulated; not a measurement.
{"material": "amorphous SiO₂/largely crystalline HfO₂ with an oxide layer of Ca, at 3.6×10¹⁴ cations/cm²", "family": "thinner and thicker dipole layers between amorphous silica and largely crystalline hafnia", "design": {"dopant": "Ca", "codopant": null, "share": 50, "cations": 4}, "added_cations_1e14_per_cm2": {"Ca": 3.63}, "method": "Learned potentials made this structure. NEP89 quenched the two films, and PET-MAD relaxed them, and then, with every mass set to 25 u, melted the middle of the stack at 5000 K, held it at 3200 K for 4.5 ps, cooled it to 1400 K in 9 ps and then to 100 K, and relaxed it. r²SCAN at 500 eV (PAW, Γ point, dipole correction) then relaxed it for up to 12 steps, towards 0.12 eV/Å. Atoms tagged 0 stayed where the potentials put them, and those tagged 2 moved as one body. The undoped stacks' and crystalline oxides' values were calculated beforehand in the DFT code, with the same PAW files. A threshold shift is the vacuum step of a blank, which is the same stack with a layer of HfO₂, less this stack's. The blank's layer has as many cations as this one. What HSE06 adds to the blank is taken from a blank with eight. No cell was tested for whether bonds still join the silica to the hafnia.", "check_against_measurements": "At this dose the method failed its check. With La, Al and Y, mean shifts from the blank were 0.165 V off, where predicting no shift gives 0.166, though the three came out in the measured order. From the stack with no layer, which wasn't the check's zero, they were 0.05 V off. The measured values were interpolated or scaled from other doses, and the other elements and quantities are unchecked at this one. No measured shift was compared for Ca.", "limits": "There is no silicon channel, gate metal or fixed charge, and the layer was put at the interface by hand. The potentials have no explicit long-range electrostatics. PET-MAD's energies favour large dipoles more than r²SCAN's do, so it probably exaggerates differences between layers. The slab's free faces can set its gap. The melt's height is fixed by an assumed volume for each oxide, which the added thickness mostly repeats.", "note": "This is one small glass. Its step scatters from glass to glass by 0.6 to 1.2 V, depending on the layer, so only the mean of many is a prediction. A state's shares are as the DFT code divides it among the atoms, and another division would give other shares.", "zero_of_the_shifts": "The blank only adds HfO₂ to HfO₂, which should shift nothing, yet its vacuum step lies 0.21 ± 0.05 V from that of the stack with no layer, for an unknown cause. So the zero of these shifts is unsure by about that much, and those from the blank were mostly more negative than the measured ones.", "threshold_shift_of_all_cells_V": {"mean": -0.455, "standard_error": 0.08, "cells": 128, "mean_from_the_stack_with_no_layer": -0.241}, "r2SCAN": {"vacuum_step_hafnia_less_silica_eV": 0.597, "slab_gap_eV": 3.469, "highest_filled_state_shares": {"O": 0.95, "Si": 0.0, "Hf": 0.05, "Ca": 0.0}, "lowest_empty_state_shares": {"O": 0.66, "Si": 0.25, "Hf": 0.02, "Ca": 0.07}, "threshold_shift_V": -1.786, "largest_force_left_eV_per_angstrom": 0.081, "dopants": {"Ca": {"effective_coordination_number": 4.26, "oxygen_bond_angstrom": 2.337, "share_of_its_oxygens_on_Si": 0.76, "share_of_its_oxygens_on_Hf": 0.59}}, "Si_O_Si_bridges": 40, "oxygens_on_one_Si": 16, "O_O_bonds": 0}, "structure_from_the_learned_potentials": {"cell_angstrom": [10.5, 10.5, 28.0], "elements": "O O Si O O O O O O O Si O O O Si Si O O Si Si O O Si Si O O Si O Si Si O Si Si Si Si Si O Si Si O Si O Si O O O O O Si O O O O O O Si O O O O O O O Si O O Si O O O O O O Hf Hf Hf O O O Hf O O O O O Hf O O O Hf Hf Hf O O O Hf O O O O O Hf O O O O O O O Hf O O O O Hf O Hf O O Hf Hf O O O Hf O O O O O Hf O Hf Hf Hf Hf O Hf O O O Hf O Hf O O O O Ca Ca Ca Ca", "tags": "10100010110100101111011010000011100011111111101011110000100000100001011122112221211122111112122221211212212122121111121221112222222111121112222111111111", "positions_angstrom": [[8.967, 9.012, 10.233], [10.096, 2.97, 6.294], [10.424, 9.524, 10.982], [10.276, 7.886, 8.417], [8.275, 9.634, 7.774], [0.673, 5.413, 7.536], [8.177, 4.585, 10.732], [6.567, 9.819, 5.629], [1.068, 6.348, 9.988], [3.342, 9.456, 12.397], [7.968, 6.648, 6.643], [8.721, 3.759, 15.435], [10.433, 0.871, 7.839], [6.603, 4.826, 8.635], [8.459, 2.258, 14.932], [10.237, 1.318, 6.284], [9.951, 0.394, 11.728], [1.338, 7.4, 17.549], [2.294, 8.164, 16.455], [2.177, 5.676, 10.963], [8.426, 7.992, 5.787], [3.37, 2.31, 11.32], [10.276, 1.827, 12.549], [3.906, 7.888, 8.193], [3.449, 6.719, 11.236], [9.047, 0.356, 5.66], [1.273, 0.52, 8.67], [5.052, 3.951, 6.814], [8.095, 9.594, 6.161], [8.754, 8.41, 8.726], [8.108, 2.002, 10.112], [4.94, 7.322, 10.853], [3.042, 2.793, 9.832], [2.573, 0.771, 6.13], [4.541, 2.48, 7.264], [5.128, 10.182, 6.294], [0.483, 8.479, 12.067], [4.422, 10.436, 13.041], [6.72, 8.528, 13.205], [5.819, 8.221, 11.856], [6.598, 4.675, 10.267], [5.92, 6.07, 10.696], [4.798, 2.599, 12.027], [2.699, 4.384, 10.111], [1.509, 5.869, 12.436], [2.347, 10.496, 7.565], [5.757, 3.502, 11.06], [4.578, 6.407, 8.044], [9.066, 3.244, 10.194], [10.252, 3.008, 11.377], [8.825, 1.978, 13.346], [4.056, 7.001, 13.838], [7.896, 7.128, 8.212], [5.435, 1.147, 6.976], [3.135, 2.264, 6.468], [9.962, 4.317, 7.256], [8.091, 9.137, 12.716], [4.354, 2.448, 8.871], [2.32, 7.533, 7.954], [6.473, 6.124, 6.286], [8.878, 5.3, 6.533], [1.109, 0.936, 5.449], [4.488, 8.331, 9.654], [0.96, 6.769, 8.43], [9.624, 3.639, 8.703], [4.681, 8.892, 7.179], [5.628, 5.337, 7.437], [1.791, 1.938, 9.29], [3.78, 10.468, 5.37], [0.894, 1.514, 13.634], [3.953, 0.606, 14.419], [1.002, 9.939, 9.837], [5.754, 5.67, 20.619], [7.009, 2.168, 22.201], [3.679, 5.591, 18.112], [8.062, 4.637, 17.11], [8.477, 5.672, 20.806], [5.755, 2.168, 20.618], [5.717, 0.419, 22.575], [5.731, 0.184, 15.687], [5.715, 7.425, 22.575], [1.816, 8.383, 14.889], [6.602, 0.712, 17.586], [9.887, 7.521, 19.07], [0.462, 3.92, 22.567], [9.593, 7.42, 21.094], [4.328, 4.807, 16.349], [3.53, 7.109, 16.496], [6.512, 3.37, 17.268], [5.347, 3.381, 15.319], [8.484, 0.037, 17.355], [7.011, 9.167, 22.201], [9.833, 9.093, 16.772], [3.229, 2.171, 20.815], [5.757, 9.165, 20.617], [9.591, 3.92, 21.093], [0.463, 0.42, 22.568], [5.049, 9.098, 16.55], [8.479, 9.169, 20.807], [4.399, 3.891, 18.965], [7.63, 9.741, 15.554], [4.341, 7.423, 21.105], [6.853, 6.322, 16.801], [8.158, 7.418, 22.624], [2.903, 3.92, 22.627], [4.46, 7.405, 18.947], [5.715, 3.922, 22.576], [6.216, 4.924, 14.592], [8.156, 3.92, 22.619], [1.754, 9.169, 22.2], [1.905, 4.873, 18.07], [0.461, 7.42, 22.568], [4.542, 3.142, 13.488], [7.484, 8.777, 17.999], [0.186, 5.758, 18.412], [6.81, 7.465, 14.396], [5.297, 2.153, 18.41], [0.505, 5.664, 20.611], [2.109, 9.679, 17.13], [1.755, 5.668, 22.199], [7.01, 5.67, 22.2], [4.398, 1.828, 16.568], [4.536, 0.325, 19.005], [9.317, 4.252, 18.672], [9.592, 0.421, 21.095], [3.227, 9.173, 20.815], [2.902, 0.421, 22.63], [3.227, 5.672, 20.813], [0.502, 2.168, 20.613], [8.158, 0.419, 22.622], [4.343, 0.421, 21.106], [9.8, 0.229, 18.864], [8.291, 7.702, 16.125], [0.5, 9.104, 18.472], [5.572, 9.07, 18.492], [4.343, 3.923, 21.104], [9.316, 1.257, 15.887], [5.242, 6.471, 15.359], [9.446, 7.522, 14.522], [0.504, 9.165, 20.613], [8.475, 2.169, 20.806], [1.756, 2.17, 22.199], [2.901, 7.42, 22.628], [2.469, 7.76, 13.101], [5.309, 0.998, 12.085], [6.835, 1.912, 14.941], [9.453, 6.121, 16.831], [5.726, 9.711, 13.765], [2.209, 1.109, 15.625], [9.719, 6.522, 12.688], [7.514, 0.362, 11.294], [9.782, 9.7, 14.249]]}, "structure_after_r2SCAN": {"cell_angstrom": [10.5, 10.5, 28.0], "elements": "O O Si O O O O O O O Si O O O Si Si O O Si Si O O Si Si O O Si O Si Si O Si Si Si Si Si O Si Si O Si O Si O O O O O Si O O O O O O Si O O O O O O O Si O O Si O O O O O O Hf Hf Hf O O O Hf O O O O O Hf O O O Hf Hf Hf O O O Hf O O O O O Hf O O O O O O O Hf O O O O Hf O Hf O O Hf Hf O O O Hf O O O O O Hf O Hf Hf Hf Hf O Hf O O O Hf O Hf O O O O Ca Ca Ca Ca", "tags": "10100010110100101111011010000011100011111111101011110000100000100001011122112221211122111112122221211212212122121111121221112222222111121112222111111111", "positions_angstrom": [[8.946, 9.016, 10.224], [10.096, 2.97, 6.294], [10.384, 9.534, 10.97], [10.276, 7.886, 8.417], [8.275, 9.634, 7.774], [0.673, 5.413, 7.536], [8.148, 4.576, 10.723], [6.567, 9.819, 5.629], [1.05, 6.339, 9.977], [3.283, 9.445, 12.268], [7.968, 6.648, 6.643], [8.591, 3.761, 15.366], [10.433, 0.871, 7.839], [6.603, 4.826, 8.635], [8.338, 2.262, 14.856], [10.237, 1.318, 6.284], [9.926, 0.408, 11.708], [1.196, 7.439, 17.476], [2.151, 8.188, 16.373], [2.157, 5.663, 10.949], [8.426, 7.992, 5.787], [3.311, 2.319, 11.3], [10.224, 1.842, 12.522], [3.906, 7.888, 8.193], [3.42, 6.711, 11.187], [9.047, 0.356, 5.66], [1.273, 0.52, 8.67], [5.052, 3.951, 6.814], [8.095, 9.594, 6.161], [8.754, 8.41, 8.726], [8.078, 2.008, 10.064], [4.918, 7.316, 10.851], [3.024, 2.801, 9.811], [2.573, 0.771, 6.13], [4.541, 2.48, 7.264], [5.128, 10.182, 6.294], [0.432, 8.467, 12.032], [4.328, 10.429, 12.961], [6.674, 8.56, 13.185], [5.823, 8.219, 11.814], [6.57, 4.663, 10.269], [5.882, 6.051, 10.69], [4.736, 2.604, 12.015], [2.684, 4.391, 10.068], [1.485, 5.852, 12.415], [2.347, 10.496, 7.565], [5.721, 3.494, 11.057], [4.578, 6.407, 8.044], [9.037, 3.243, 10.179], [10.226, 3.012, 11.344], [8.741, 1.993, 13.265], [4.002, 7.079, 13.762], [7.896, 7.128, 8.212], [5.435, 1.147, 6.976], [3.135, 2.264, 6.468], [9.962, 4.317, 7.256], [8.041, 9.194, 12.709], [4.354, 2.448, 8.871], [2.32, 7.533, 7.954], [6.473, 6.124, 6.286], [8.878, 5.3, 6.533], [1.109, 0.936, 5.449], [4.482, 8.331, 9.645], [0.96, 6.769, 8.43], [9.624, 3.639, 8.703], [4.681, 8.892, 7.179], [5.628, 5.337, 7.437], [1.782, 1.949, 9.252], [3.78, 10.468, 5.37], [0.826, 1.562, 13.62], [3.813, 0.567, 14.332], [0.982, 9.949, 9.835], [5.572, 5.699, 20.516], [6.826, 2.197, 22.098], [3.54, 5.625, 18.044], [7.936, 4.654, 17.046], [8.295, 5.701, 20.703], [5.572, 2.197, 20.516], [5.534, 0.448, 22.472], [5.594, 0.198, 15.608], [5.533, 7.454, 22.472], [1.683, 8.388, 14.799], [6.443, 0.711, 17.525], [9.732, 7.557, 18.96], [0.28, 3.949, 22.464], [9.411, 7.449, 20.991], [4.214, 4.845, 16.281], [3.37, 7.118, 16.404], [6.398, 3.369, 17.202], [5.261, 3.432, 15.287], [8.33, 0.056, 17.279], [6.829, 9.196, 22.098], [9.692, 9.125, 16.693], [3.047, 2.2, 20.712], [5.575, 9.194, 20.514], [9.409, 3.949, 20.99], [0.28, 0.448, 22.465], [4.934, 9.084, 16.447], [8.296, 9.198, 20.704], [4.225, 3.9, 18.858], [7.497, 9.769, 15.484], [4.159, 7.452, 21.002], [6.723, 6.335, 16.758], [7.976, 7.447, 22.521], [2.721, 3.949, 22.524], [4.292, 7.452, 18.845], [5.533, 3.951, 22.473], [6.093, 4.976, 14.514], [7.974, 3.949, 22.516], [1.572, 9.198, 22.098], [1.765, 4.921, 17.989], [0.279, 7.449, 22.465], [4.445, 3.138, 13.464], [7.346, 8.796, 17.913], [0.044, 5.789, 18.337], [6.723, 7.494, 14.37], [5.137, 2.17, 18.338], [0.323, 5.693, 20.508], [1.97, 9.709, 17.019], [1.573, 5.697, 22.096], [6.828, 5.699, 22.097], [4.282, 1.85, 16.458], [4.358, 0.348, 18.896], [9.172, 4.278, 18.601], [9.41, 0.45, 20.992], [3.044, 9.202, 20.712], [2.72, 0.45, 22.527], [3.045, 5.701, 20.71], [0.319, 2.197, 20.51], [7.976, 0.448, 22.519], [4.161, 0.45, 21.003], [9.639, 0.255, 18.778], [8.167, 7.71, 16.082], [0.353, 9.139, 18.396], [5.428, 9.102, 18.405], [4.161, 3.952, 21.001], [9.192, 1.256, 15.799], [5.127, 6.516, 15.319], [9.346, 7.543, 14.483], [0.322, 9.194, 20.51], [8.293, 2.198, 20.704], [1.574, 2.199, 22.096], [2.719, 7.449, 22.525], [2.394, 7.778, 13.041], [5.234, 1.006, 12.039], [6.721, 1.92, 14.85], [9.326, 6.117, 16.738], [5.634, 9.725, 13.693], [2.123, 1.176, 15.582], [9.662, 6.519, 12.696], [7.483, 0.466, 11.389], [9.733, 9.707, 14.282]]}, "run_times": ["melt and quench of 2 cells with the learned potential PET-MAD, 64 runs (152 atoms): 1,801 to 5,402 s each on 4 vCPUs (AMD EPYC, Intel Xeon).", "r²SCAN relaxation, 128 runs (152 atoms): 85 to 883 s each on 16 vCPUs (AMD EPYC, Intel Xeon).", "HSE06 single point, 4 runs (152 atoms): 352 to 643 s each on 16 vCPUs (AMD EPYC, Intel Xeon)."]}